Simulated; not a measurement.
{"formula": "SrMgZn", "space_group": "P-62m", "property": "plasma frequency and Fermi velocity", "method": {"name": "r²SCAN", "program": "The DFT code and BoltzTraP2 26.3.1", "known_error": "In our tests on 28 metals, its plasma frequencies missed the measured ones by 13% in the median and were mostly too high, most of all in the magnets Fe and FeSn, at 1.7 and 2.6 times the measured."}, "notes": ["BoltzTraP2 interpolated the bands from 480 irreducible k-points. The sums over the Fermi surface are at 300 K, without spin–orbit coupling. The plasma frequency is Drude's, unscreened. All electrons are taken to have one mean free path λ, which isn't calculated. Correlations that make electrons heavier are left out.", "These are the figures of the magnetic order that is given, and can change much with that order."], "caution": "The crystal's structure or ground state is in some doubt; see the notes after the results.", "structure": {"cell": {"a": 8.107, "c": 4.393}, "sites": [["Sr", "3f", 0.4139, 0, 0], ["Mg", "3g", 0.7661, 0, 0.5], ["Zn", "1a", 0, 0, 0], ["Zn", "2d", "1/3", "2/3", 0.5]], "relaxed_in": "r²SCAN", "starting_structure": "a calculated one from the Alexandria database"}, "values": {"plasma_frequency_eV": 4.16, "rms_fermi_velocity_1e5_m_per_s": 5.3, "resistivity_times_mean_free_path_1e-16_ohm_m2": 16.6, "lowest_plasma_frequency_eV": 3.88, "highest_plasma_frequency_eV": 4.67, "resistivity_times_mean_free_path_along_best_axis_1e-16_ohm_m2": 12.3, "resistivity_times_mean_free_path_along_worst_axis_1e-16_ohm_m2": 20.0, "spin_polarisation_of_current_percent": 2}, "ground_state": {"method": "r²SCAN", "program": "dft", "energy_above_hull_meV_per_atom": 23, "magnetic_order": "ferromagnetic", "kind_of_order_is_decided_in_this_method": false}, "notes_on_the_results": {"notes": ["The plasma frequency is 3.88 eV in the ab plane and 4.67 along c, with a root mean square of 4.16.", "The resistivity times λ is 20.0 × 10⁻¹⁶ Ω m² in the ab plane and 12.3 along c, with a harmonic mean of 16.6.", "The mean plasma frequency is 2.97 eV for the majority spin and 2.91 eV for the minority spin, which add in squares. In these sums the two spins have 0.36 and 0.29 states per eV and atom, with root-mean-square velocities of 5.09 and 5.53 × 10⁵ m/s. With one relaxation time, the current's spin polarisation is 2%, in favour of the majority spin.", "The remaining notes are on the crystal's structure and ground state.", "Another structure of this formula, one built by analogy with a form of SrMgPt, in space group P4/nmm, lies 17 meV per atom below the crystal.", "The magnetic order is undecided, since a rougher run with opposed spins, which are slight within the atomic spheres, ended near or below parallel spins and wasn't followed up. DFT often gives a metal weak moments that the real one lacks, so this one's may not be real."]}, "run_times": {"this_property": ["r²SCAN single point with band energies, 7 runs (9 atoms, 539 k-points, spin-polarised): from 27 s (bands at 42 k-points) to 49 s (bands at 320 k-points) on 16 vCPUs (AMD EPYC), summing to 4.6 min.", "BoltzTraP2, band interpolation and Boltzmann transport, 4 runs (9 atoms, 12 bands): from 9 s (209 irreducible k-points) to 14 s (480 irreducible k-points) on 4 vCPUs (AMD EPYC), summing to 47 s.", "Together these used 77 vCPU-minutes."]}}